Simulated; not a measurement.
{"formula": "SrLaNb2O8", "space_group": "I-4", "property": "relaxed structure and formation energy", "method": {"name": "r²SCAN", "program": "dft", "known_error": "On oxides and halides in our tests, it missed measured formation enthalpies by 0.07 eV per atom and volumes by 1% on average. Its competing phases and elements may have used any of our builds. Put on one zero, their energies agreed within 0.13 meV per atom in nine of ten, but about one magnetic run in fifty ended in another state."}, "notes": ["A learned potential took the relaxation's first steps, and DFT finished it. No distortion of lower symmetry was looked for, except any that an order of spins or orbitals brings, so the crystal may be unstable against one.", "The hull is built from a list of measured and predicted phases of these elements, in the same method. Most of those were relaxed by a learned potential and then loosely by DFT, which in a few left the potential's cell as it was.", "In our tests the cohesive energies of 22 transition metals missed by 0.4 eV per atom on average, and a compound carries its elements' errors in proportion.", "The states at the Fermi level are averaged over about 0.1 eV.", "A label such as Nb1 counts that element's sites, in the structure's order.", "Our list of phases has no other structure of this formula, so none was compared.", "r²SCAN can give a metal moments that are too large, or that the real one lacks, and can choose the wrong order."], "caution": "Some of these results are doubtful; see the notes after them.", "values": {"formation_energy_eV_per_atom": -3.061, "energy_above_hull_meV_per_atom": 119, "cohesive_energy_eV_per_atom": 6.5, "band_gap_eV": 0.0, "states_at_fermi_level_per_eV_per_atom": 0.59, "unenhanced_sommerfeld_coefficient_mJ_per_K2_per_mol_of_atoms": 1.39, "density_g_per_cm3": 5.23, "volume_Å3_per_atom": 14.29, "magnetic_order": "ferromagnetic", "kind_of_order_is_decided_in_this_method": false, "net_moment_μB_per_formula_unit": 1.0, "dimensions_of_bonding": 3, "is_polar": false, "nearest_neighbours_Å": {"Nb–O": 1.86, "La–O": 2.5, "Sr–O": 2.55}, "neighbours": {"Sr": "8 O (4 at 2.55 and 4 at 2.56 Å) [SrO₈ triangular dodecahedron]", "La": "8 O (4 at 2.50 and 4 at 2.51 Å) [LaO₈ triangular dodecahedron]", "Nb1": "4 O at 1.87 Å [NbO₄ tetrahedron]", "Nb2": "4 O at 1.86 Å [NbO₄ tetrahedron, angles 107 to 115°]", "O1": "1 Nb at 1.87 Å, 1 La at 2.50 Å and 1 Sr at 2.56 Å", "O2": "1 Nb at 1.86 Å, 1 La at 2.51 Å and 1 Sr at 2.55 Å"}, "shortest_distances_of_other_pairs_Å": {"Sr–Nb": 3.85, "La–Nb": 3.85, "Sr–La": 3.97, "Nb–Nb": 3.97}, "lowest_mixture_of_other_formulas": [{"formula": "LaNbO4", "space_group": "C2/c", "share_of_atoms": 0.5, "formation_energy_eV_per_atom": -3.424, "structure_is_from": "the Materials Project"}, {"formula": "Sr2Nb2O7", "space_group": "Cmc2_1", "share_of_atoms": 0.458, "formation_energy_eV_per_atom": -3.201, "structure_is_from": "the Materials Project"}, {"formula": "O2", "space_group": "C2/m", "share_of_atoms": 0.042, "formation_energy_eV_per_atom": -0.028, "structure_is_from": "the Materials Project"}], "energy_above_that_mixture_meV_per_atom": 119}, "structure": {"cell": {"a": 5.439, "c": 11.588}, "sites": [["Sr", "2a", 0, 0, 0], ["La", "2c", 0, 0.5, 0.25], ["Nb", "2b", 0, 0, 0.5], ["Nb", "2d", 0, 0.5, 0.75], ["O", "8g", 0.1598, 0.2361, 0.4104], ["O", "8g", 0.1688, 0.7356, 0.836]], "relaxed_in": "r²SCAN", "before_relaxation": {"source": "a calculated one from the Alexandria database", "space_group": "I-4", "cell": {"a": 5.492, "c": 11.774}, "sites": [["Sr", "2a", 0, 0, 0], ["La", "2c", 0, 0.5, 0.25], ["Nb", "2b", 0, 0, 0.5], ["Nb", "2d", 0, 0.5, 0.75], ["O", "8g", 0.156, 0.2402, 0.4105], ["O", "8g", 0.1679, 0.7392, 0.8351]]}}, "notes_on_the_results": {"notes": ["Through its 8 O, Sr shares edges with 4 La, and corners with 8 Nb. Through its 8 O, La shares edges with 4 Sr, and corners with 8 Nb. Through its 4 O, each Nb shares corners with 4 Sr and 4 La.", "The formation energy is relative to fcc Sr (ferromagnetic in r²SCAN, unlike the real metal; the moments lower that metal by about 8 meV per Sr atom), double hcp La, bcc Nb and O₂ molecules.", "The magnetic order is undecided, since a rougher run with opposed spins, which are slight within the atomic spheres, ended near or below parallel spins and wasn't followed up.", "Its Fermi level lies about 0.2 eV below a gap of about 4.6 eV, with 1 hole between them for every 12 atoms. The crystal's carriers and moments are those of holes in its anions' p bands. A functional without exact exchange spreads such holes too far, and so can a hybrid on the same symmetric structure. A real crystal would probably trap them, on single anions or in bonds between two, and not be a magnetic metal."]}, "run_times": {"relaxation_and_ground_state": ["The learned potential PET-MAD, first guess at the structure, which DFT may not use (12 atoms): 11 s on 4 vCPUs (Intel Xeon).", "r²SCAN single point, 5 runs (12 atoms): from 10 s (144 k-points, light settings) to 34 s (6×6×6 k-mesh, spin-polarised, light settings) on 4 vCPUs (Intel Xeon), summing to 1.8 min.", "r²SCAN single point, 5 runs: from 14 s (12 atoms, 600 k-points, spin-polarised) to 37 s (24 atoms, 108 k-points, spin-polarised, light settings) on 16 vCPUs, summing to 1.8 min.", "r²SCAN relaxation (12 atoms, 245 k-points, spin-polarised, 5 steps): 18 s on 16 vCPUs (Intel Xeon).", "r²SCAN single point with band energies, 2 runs (12 atoms, 600 k-points, spin-polarised): 31 s (bands at 13 k-points) and 55 s (bands at 168 k-points) on 16 vCPUs (Intel Xeon).", "Together these used 64 vCPU-minutes."]}}